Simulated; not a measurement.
{"formula": "CeB6", "space_group": "Pm-3m", "property": "relaxed structure and ground state", "method": {"name": "BEEF-vdW", "program": "VASP 6.6.1", "in_general": "The crystal is relaxed with density functional theory in VASP, a plane-wave PAW code, using BEEF-vdW, a nonlocal van der Waals functional that was trained on molecules, solids and surfaces, with spin. DFT starts from a learned potential's guess (PET-MAD or PET-OMat) where that lies near the starting structure, and from the starting structure too where the guess goes far. A few collinear magnetic orders are tried wherever a moment survives, and the relaxation keeps the starting symmetry unless such an order lowers it. All this is at 0 K, for perfectly ordered crystals, without zero-point energy, spin–orbit coupling or a Hubbard U. VASP gives the energies, forces and stresses, and our own optimiser moves the atoms and the cell, with the stress corrected for the finite cutoff."}, "notes": ["Ce's 4f electrons are in the valence. Functionals often place such levels poorly, and we haven't tested BEEF-vdW on them."], "structure": {"cell": {"a": 4.132}, "sites": [["Ce", "1a", 0, 0, 0], ["B", "6f", 0.1988, 0.5, 0.5]], "relaxed_in": "BEEF-vdW", "starting_structure": "a measured one from the Crystallography Open Database", "before_relaxation": {"space_group": "Pm-3m", "cell": {"a": 4.141}, "sites": [["Ce", "1a", 0, 0, 0], ["B", "6f", 0.2011, 0.5, 0.5]]}}, "values": {"volume_Å3_per_atom": 10.08, "density_g_per_cm3": 4.82, "formation_energy_eV_per_atom": -0.538, "band_gap_eV": 0.0, "magnetic_order": "antiferromagnetic", "net_spin_moment_μB_per_formula_unit": 0.0, "largest_atomic_spin_moment_μB": 0.97}, "measured": ["Measured at 298 K: a = 4.141 Å (Tanaka and Ōnuki, Acta Crystallographica B, 2002; COD 2103136). The relaxed volume is 0.7% smaller. In the measured cell, the relaxed fractional coordinates put every atom within 0.01 Å of its measured place."], "notes_on_the_results": {"notes": ["Relaxed CeB₆: space group Pm-3m, 7 atoms in the primitive cell, 10.08 Å³ per atom, 4.82 g/cm³", "Neighbours: Ce has 24 B at 3.04 Å. B has 5 B (1 at 1.64 and 4 at 1.76 Å) and 4 Ce at 3.04 Å.", "Formation energy: −0.538 eV per atom, from fcc Ce (space group Fm-3m) and α-rhombohedral B (space group R-3m).", "Magnetism: antiferromagnetic, with no net moment. Spins are opposed in 1/3 of the Ce–Ce pairs at 4.13 Å and in 2/3 at 5.84 Å. The spins form alternating (100) layers, 4.1 Å apart. The moments within atomic spheres, whose radii are about 0.4 of each atom's shortest bond and so grow with it, are Ce ±0.97 μB.", "This is the lowest state found from five collinear starts. On the structure relaxed from parallel spins, rougher runs with fewer k-points give the states these energies in meV per Ce, by the share of Ce–Ce pairs that are opposed: this order (1/3 at 4.12 Å), −29; 2/3 at 4.12 Å, −23; parallel (0.7 μB on Ce), 0; all at 4.12 Å, +12.1. With each relaxed and with the full k-points, this state lies 35 meV per Ce below parallel spins. The list leaves out the state without moments, which lies at +48.", "Band gap (BEEF-vdW): none, so it is a metal. The density of states at the Fermi level, averaged over about 0.1 eV, is 0.64 per eV per atom."]}, "run_times": {"this_calculation": ["VASP, BEEF-vdW single point, 9 runs: from 14 s (7 atoms, 54 k-points, spin-polarised, light settings) to 3.3 min (14 atoms, 384 k-points, spin-polarised) on 16 vCPUs, summing to 10 min.", "The learned potential PET-OMat, finite-difference Hessian to precondition DFT's relaxation, 4 runs: from 9 s (7 atoms) to 11 s (14 atoms) on 4 vCPUs (AMD EPYC), summing to 39 s.", "VASP, BEEF-vdW relaxation, 4 runs (spin-polarised, 3 steps): from 59 s (7 atoms, 256 k-points) to 6.4 min (14 atoms, 384 k-points) on 16 vCPUs, summing to 10 min.", "VASP, BEEF-vdW single point with band energies (14 atoms, 384 k-points, bands at 108 k-points, spin-polarised): 2.5 min on 16 vCPUs (Intel Xeon).", "Together these used 6.1 vCPU-hours."]}}